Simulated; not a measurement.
{"fragment": "cyclo[CH(SiI2)CHCHCHCH]", "formula": "SiC5H5I2", "face": "tetragonal MoSi₂(112)", "about": "Part of a network of reactions for the thermal atomic layer deposition of MoSi2 on itself. The slab was cut from the crystal at rev-vdW-DF2's lattice (a = 3.215, c = 7.867 Å), and is 8.3 Å thick, with its lowest 57% of atoms held and Si outermost. In rev-vdW-DF2 it had the lowest surface energy of 19 endings of 9 low-index faces that aren't polar, each in its smallest cell, at chemical potentials midway between those of the film's equilibria with its two neighbouring solids. In rev-vdW-DF2's tests of this slab with Cl, CO and an adatom, a finer k-mesh than the energies' moved an energy of adsorption by up to 0.02 eV (1.8%), a wider cell (where the site was the same) by 0.03 eV (2.3%), and more held layers by 0.09 eV (7.4%), where the percentages are of those energies' mean size. Its outer atoms shift off their symmetric places, in patterns that lie within 0.02 eV a cell of one another. The film is taken to be this form of the crystal, though it may grow in another, or be amorphous.", "method": "Plane-wave PAW DFT. rev-vdW-DF2 made the structures and vibrations, from starts that learned potentials proposed, and r²SCAN+rVV10, optB88-vdW and RPBE are single points on those structures. optB88-vdW is close kin to rev-vdW-DF2, so their agreement shows little, and RPBE has no dispersion, so it binds large fragments too weakly. A star marks what is adsorbed. Each fragment is alone in its cell on a clean face, where a film that grows is crowded and rough. Energies are electronic, with no zero-point energy unless they say so. The slab is Mo24Si60, with its lowest 48 atoms held, in a cell of 1.24 nm² by 25 Å, with a dipole correction. Its k-mesh is 2×2 shifted for structures and 3×3 for energies, which are extrapolated from a Gaussian smearing of 0.2 eV. Each energy had a search for lower electronic states. rev-vdW-DF2's also tested for a magnet, and the other methods have spin only where it found one. Free molecules and solids were relaxed in rev-vdW-DF2 too, in cells and meshes of their own, and each method has one cutoff for them and the slab. Atoms count as bonded within 1.22 times the sum of their covalent radii plus 0.1 Å, and hollows of different stacking aren't told apart. Wavenumbers are with the slab held still, so by the reduced mass the stretch of a bond to one of its atoms is too low, by up to about half where that atom is much the lighter.", "search": "The learned potential PET-MAD relaxed 112 starts, which were made by docking it at random sites. It then tried 96 changes to the lowest. Another learned potential relaxed 144 more starts. DFT relaxed 3 of the proposed structures.", "known_errors": ["Against 9 binding energies of H, O and small molecules on Ru, Rh and Ir, derived from measurements, the mean absolute error was 0.33 eV (29% of the mean size) in rev-vdW-DF2, 0.49 (43%) in r²SCAN+rVV10, 0.33 (29%) in optB88-vdW and 0.29 (25%) in RPBE. In rev-vdW-DF2, all of them were too strong. RPBE's error is mostly that of NH₃ and two alkanes, which it binds too weakly or not at all. In rev-vdW-DF2, 7 differences between them of over 0.2 eV (0.61 on average) were 25% off, and 100% had the right sign. So rev-vdW-DF2 missed our pass mark (0.2 eV and 25%, with differences under 50% off and 85% right in sign). Trends between faces are barely tested. No measured case had a halogen, a precursor or a large ligand, or was on Mo or a compound.", "A random 75 early fragments were searched again, about three times as hard and from another seed. In rev-vdW-DF2 that found a state over 0.1 eV lower (3% of a mean formation energy) in 6 of them, by at most 0.8 eV. The larger ones among them had had about 50 to 65 starts on PET-MAD, where later ones have 112."], "first_starts_that_became_something_else_on_PET-MAD": {"cyclo[CH(SiI)CHCHCHCH]* + I*": 19, "cyclo[CCHCH(SiI2)CHCH]* + H*": 4, "cyclo[CH(Si)CHCHCHCH]* + 2 I*": 2, "(Cp)* + SiI2*": 1, "others": 3}, "formation_energy_eV": {"reaction": "2 HI(g) + SiH4(g) + 5 CH4(g) → cyclo[CH(SiI2)CHCHCHCH]* + 10.5 H2(g)", "rev-vdW-DF2": 1.88, "r²SCAN+rVV10": 2.51, "optB88-vdW": 1.87, "RPBE": 4.68, "range": "2.81 eV, 103% of their mean size (0.64 eV without RPBE)", "signs": "agree"}, "in_rev-vdW-DF2": {"bonded": "I to 1 Si; Si to 1 Mo and 1 Si; C to 1 Si (×4)", "bonds_to_the_slab_Å": {"I1–Si(s)": [2.92], "Si2–Mo(s)": [2.54], "Si2–Si(s)": [2.78], "C6–Si(s)": [1.97], "C8–Si(s)": [1.96], "C10–Si(s)": [2.0], "C12–Si(s)": [1.95]}, "own_bonds_Å": {"I1–Si2": 2.64, "Si2–I3": 2.54, "Si2–C4": 1.92, "C4–C6": 1.54, "C6–C8": 1.54, "C8–C10": 1.54, "C4–C12": 1.55, "C10–C12": 1.56}, "bader_charge_e": -2.42, "bader_charges_e": {"I1": -0.41, "Si2": 1.21, "I3": -0.47, "C4": -0.59, "C6": -0.57, "C8": -0.57, "C10": -0.54, "C12": -0.59}, "work_function_eV": {"clean": 4.58, "with_it": 4.44}, "d_band_centre_of_the_bonded_atoms_when_clean_eV": -0.28, "largest_move_of_a_slab_atom_Å": 0.99, "poses_and_their_eV_above_it_on_the_structures_mesh": [["I to 1 Si; Si to 1 Mo and 1 Si; C to 1 Si (×4)", 0.0], ["I to 1 Si; Si to 1 Mo and 1 Si; C to 1 Si (×4)", 0.08], ["I to 1 Si; Si to 1 Mo and 2 Si; C to 1 Si (×2)", 0.48]], "structure_Å": "I1 0.00 0.00 2.71; Si2 -1.90 -1.39 1.52; I3 -3.92 -0.51 2.79; C4 -1.64 -3.10 2.35; H5 -1.65 -3.02 3.45; C6 -2.84 -3.91 1.82; H7 -3.66 -3.97 2.55; C8 -2.29 -5.30 1.43; H9 -2.81 -6.12 1.96; C10 -0.77 -5.33 1.70; H11 -0.54 -5.86 2.64; C12 -0.37 -3.83 1.83; H13 0.47 -3.70 2.53; Si(s) 0.47 -0.54 -0.13; Mo(s) -1.75 -1.60 -1.00; Si(s) -3.53 -3.16 0.14; Si(s) -2.73 -5.80 -0.41; Si(s) 0.00 -6.34 0.15; Si(s) 0.20 -3.06 0.14"}, "notes_on_the_results": {"doubts": ["It moves an atom of the slab by 0.99 Å, so it doesn't simply lie on the face as that was cut."]}, "run_times": ["a search for a fragment's poses with the learned potential PET-MAD (97 atoms): 738 s on 16 vCPUs (AMD EPYC).", "relaxations with a learned potential, and not DFT (97 atoms): 37 s on one shared H100.", "rev-vdW-DF2 relaxation of a slab, 4 runs (84 to 97 atoms): 23 to 82 s each on 16 vCPUs (AMD EPYC).", "rev-vdW-DF2 single point on a slab, with a search for lower electronic states, 3 runs (84 to 97 atoms): 16 to 220 s each on 16 vCPUs (AMD EPYC).", "r²SCAN+rVV10 single point on a slab, with a search for lower electronic states, 2 runs (84 to 97 atoms): 92 to 135 s each on 16 vCPUs (AMD EPYC).", "optB88-vdW single point on a slab, with a search for lower electronic states, 2 runs (84 to 97 atoms): 29 to 60 s each on 16 vCPUs (AMD EPYC).", "RPBE single point on a slab, with a search for lower electronic states, 2 runs (84 to 97 atoms): 30 to 41 s each on 16 vCPUs (AMD EPYC).", "rev-vdW-DF2 force constants of an adsorbate by finite differences in the DFT code, 3 runs (97 atoms): 298 to 1,323 s each on 16 vCPUs (AMD EPYC, Intel Xeon)."]}